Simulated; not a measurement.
{"formula": "TaP2Se6", "space_group": "R3", "property": "optical response and colour of a metal", "method": {"name": "r²SCAN+rVV10", "program": "dft", "known_error": "In our tests on 21 metals, its reflectance near 633 nm missed the measured one by 4 percentage points in the median, but by 19 to 28 in copper, TiN and AuAl₂, and in an earlier test by 38 in VN."}, "notes": ["The spectrum is that of independent particles, without local fields or spin–orbit coupling. The free electrons' damping isn't calculated, but taken as 0.1 eV. The transitions between bands are smeared by 0.1 eV, and their lifetimes, which would smooth peaks and dips, are left out.", "A reflectance is a flat surface's at normal incidence, and the colour is that of its mirror reflection in daylight. They and ε are means over polarisations. The film is free-standing and has that mean ε, and the sunlight is AM1.5G. The sphere is far smaller than the wavelength, and a value for a range is a mean over photon energy.", "Local fields would change ε most for light polarised perpendicular to its layers.", "The lowest plasmon is taken as the first energy at which ε₁ rises through zero with an ε₂ under 2, or under 5 if that zero is sharp. The strongest peak of energy loss can lie far higher. Over 8 eV ε₁ often grazes zero, so the plasmon can be many eV wide, and another zero could have counted. Its energy hasn't been tested against measurement."], "caution": "The crystal's structure or ground state is in some doubt; see the notes after the results.", "values": {"unscreened_plasma_energy_of_free_electrons_eV": 1.44, "least_unscreened_plasma_energy_over_polarisations_eV": 0.36, "polarisation_of_plasmon_and_onset": "across c", "lowest_plasmon_eV": 18.97, "interband_onset_eV": 0.36, "reflectance_percent": {"450 nm": 30, "550 nm": 36, "633 nm": 39, "650 nm": 39}, "permittivity_at_633_nm": {"ε1": 12, "ε2": 11}, "interband_ε2": {"0.5 eV": 12, "0.75 eV": 13, "1 eV": 2.9, "1.25 eV": 0.82, "1.5 eV": 3.9, "2 eV": 11, "3 eV": 6.8, "5 eV": 8.1}, "colour_CIELAB": {"L*": 67, "a*": 0, "b*": 9, "C*": 9}, "sunlight_absorbed_by_an_opaque_piece_percent": 66, "daylight_through_a_10_nm_film_percent": 38, "width_of_hyperbolic_range_eV": 0.0, "absorption_of_a_small_sphere_in_water_um2_per_um3": {"400 to 700 nm": 12, "700 to 1350 nm": 2.7}, "mean_interband_ε2_from_800_to_2500_nm": 7.2}, "structure": {"cell": {"a": 6.312, "c": 19.454}, "sites": [["Ta", "3a", 0, 0, 0], ["P", "3a", 0, 0, 0.2726], ["P", "3a", 0, 0, 0.3858], ["Se", "9b", 0.0142, 0.3352, 0.7443], ["Se", "9b", 0.0173, 0.6563, 0.5763]], "relaxed_in": "r²SCAN+rVV10", "starting_structure": "a calculated one from the Alexandria database"}, "ground_state": {"method": "r²SCAN+rVV10", "program": "dft", "energy_above_hull_meV_per_atom": 54, "magnetic_order": "none"}, "notes_on_the_results": {"notes": ["The free electrons' plasma energy is 1.44 eV (1.7 across c and 0.4 along c). The plasmon is given for light polarised across c, where the crystal conducts best. That polarisation's ε₁ first rises through zero at 0.32 eV, but with an ε₂ of 8.5 that is too damped to count as a plasmon. The lowest zero that is sharp, or has little loss, is the plasmon at 18.97 eV.", "Up to 8 eV, the mean ε₂ of the transitions between bands has local peaks of 23 at 0.6 eV, 12 at 2.1 eV, 9.6 at 4.1 eV and 9.9 at 5.2 eV. For light polarised across c, the ε₂ of the transitions between bands first reaches 1 at 0.36 eV. A clear window, in which it stays under 1 just above the plasmon, is looked for only where the plasmon lies under 5 eV.", "At 633 nm, depending on the polarisation, it reflects 42% across c and 32% along c, a contrast of 10 points.", "Between 0.5 and 5 eV, a small sphere of it in water absorbs with its most prominent peak at 0.90 eV, where its cross-section for each volume is 8.9 μm² per μm³ and ε is −0.56 + 6.6i for the polarisation that absorbs most. By 5 eV that cross-section has risen further, to 35. The sphere's plasmon needs ε₁ near −3.5 and a small ε₂.", "From 6.51 eV to 8 eV, the highest that is looked at, ε₁ is negative for one polarisation and positive for another, and that is the widest of several such stretches. But to count as hyperbolic it has to be larger in size than ε₂ in both, and no such range is 0.05 eV wide. Within that stretch it comes nearest at 7.99 eV, where ε is −1.5 + 4.6i across c and 2.4 + 6.2i along c.", "The remaining notes are on the crystal's structure and ground state.", "Started from a learned potential's guess instead, DFT relaxes the crystal into another form, with space group P1 and 25.32 Å³ per atom, which is 6 meV per atom lower, and which the energy above the hull doesn't count."]}, "run_times": {"this_property": ["r²SCAN+rVV10 single point with independent-particle optics (9 atoms, 320 k-points, 128 bands, k·p interpolation between the k-points): 34 s on 16 vCPUs (AMD EPYC)."]}}